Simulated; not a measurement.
{"formula": "Ba2HfO4", "space_group": "I4/mmm", "property": "Seebeck coefficient against doping and temperature", "of": {"carriers": "electrons"}, "method": {"name": "Boltzmann equation at a constant relaxation time, on r²SCAN's bands with spin–orbit coupling", "program": "The DFT code and BoltzTraP2 26.3.1"}, "notes": ["BoltzTraP2 interpolated the bands from 158 k-points that symmetry leaves distinct, and misses further points near the edges by about 1 meV.", "Each mass is that of one parabolic band with as many electrons and the same conductivity or Seebeck coefficient.", "The values without an axis are for grains of all orientations side by side.", "While one sign of carrier conducts, the coefficient depends on how the relaxation time changes with energy, and not on its length. The second set of values has scattering in proportion to the density of states, which in doped crystals missed measurements by more, nearly always falling short, and sometimes had the wrong sign.", "Doping only moves the Fermi level in the static crystal's bands, which is crude at 10²¹ per cm³. Phonon drag and polarons are left out, and whether the crystal can be so doped or so heated isn't calculated.", "The remaining notes are on the crystal's structure and ground state.", "The gap in r²SCAN is typically 20 to 30% too narrow, by our tests."], "caution": "Some of these results are doubtful; see the notes after them.", "values": {"net_doping_per_cm3": [1e+18, 1e+19, 1e+20, 1e+21], "seebeck_coefficient_microvolt_per_K": {"300 K": [-419, -227, -81, -46], "600 K": [-529, -334, -170, -90], "900 K": [-618, -422, -244, -124]}, "seebeck_coefficient_with_scattering_by_density_of_states_microvolt_per_K": {"300 K": [-367, -181, -38, 5], "600 K": [-454, -258, -81, -18], "900 K": [-512, -316, -131, -45]}, "seebeck_coefficient_by_axis_microvolt_per_K": {"a": {"300 K": [-420, -228, -85, -45], "600 K": [-536, -341, -179, -92], "900 K": [-628, -432, -254, -127]}, "c": {"300 K": [-416, -223, -67, -48], "600 K": [-503, -307, -131, -74], "900 K": [-573, -377, -196, -102]}}, "conductivity_over_relaxation_time_1e18_per_ohm_m_s": {"300 K": [0.05, 0.5, 4.7, 33], "600 K": [0.047, 0.47, 4.4, 32], "900 K": [0.042, 0.42, 4.0, 31]}, "conductivity_over_relaxation_time_by_axis_1e18_per_ohm_m_s": {"a": {"300 K": [0.057, 0.57, 5.5, 44], "600 K": [0.055, 0.55, 5.3, 42], "900 K": [0.051, 0.51, 4.9, 41]}, "c": {"300 K": [0.036, 0.36, 3.2, 11], "600 K": [0.031, 0.3, 2.5, 11], "900 K": [0.023, 0.23, 2.0, 10]}}, "fermi_level_above_the_conduction_band_bottom_eV": {"300 K": [-0.06, 0.01, 0.13, 0.36], "600 K": [-0.18, -0.06, 0.1, 0.34], "900 K": [-0.33, -0.15, 0.05, 0.32]}, "conductivity_mass_in_electron_masses": {"300 K": [0.56, 0.56, 0.6, 0.86], "600 K": [0.6, 0.6, 0.64, 0.88], "900 K": [0.67, 0.68, 0.71, 0.91]}, "seebeck_mass_in_electron_masses": {"300 K": [0.56, 0.56, 0.61, 1.5], "600 K": [0.66, 0.67, 0.79, 1.6], "900 K": [0.88, 0.89, 1.0, 1.6]}, "highest_power_factor_over_relaxation_time_1e10_W_per_m_K2_s": {"300 K": 7.0, "600 K": 26, "900 K": 48}, "doping_at_that_power_factor_per_cm3": {"300 K": 7e+20, "600 K": 1e+21, "900 K": 1e+21}, "seebeck_coefficient_at_that_power_factor_microvolt_per_K": {"300 K": -53, "600 K": -90, "900 K": -124}, "with_a_coefficient_of_at_least_100_microvolt_per_K": {"highest_power_factor_over_relaxation_time_1e10_W_per_m_K2_s": {"300 K": 3.2, "600 K": 24}, "doping_at_that_power_factor_per_cm3": {"300 K": 4e+19, "600 K": 7e+20}, "seebeck_coefficient_at_that_power_factor_microvolt_per_K": {"300 K": -128, "600 K": -100}}, "gap_of_these_bands_eV": 3.83}, "structure": {"cell": {"a": 4.166, "c": 13.482}, "sites": [["Ba", "4e", 0, 0, 0.3524], ["Hf", "2a", 0, 0, 0], ["O", "4c", 0, 0.5, 0], ["O", "4e", 0, 0, 0.1561]], "relaxed_in": "r²SCAN", "starting_structure": "a calculated one from the Materials Project"}, "ground_state": {"method": "r²SCAN", "program": "dft", "energy_above_hull_meV_per_atom": 0, "magnetic_order": "none"}, "notes_on_the_results": {"notes": ["The bands have a gap of 3.83 eV, against a gap of 3.84 eV without spin–orbit coupling.", "Within 0.3 eV of their bottom, the conduction bands have minima at the zone-boundary point k = (0, 0, 1) (one valley), at Γ (one valley, 0.20 eV higher) and at the zone-boundary point k = (0, 0, 1) (one valley, 0.24 eV higher). Here k is in the reciprocal axes of the conventional cell. Valleys with a barrier of under 15 meV between them count as one.", "The highest power factor is sought among the dopings of 10¹⁷ to 10²¹ per cm³ that give the coefficient the carriers' own sign, and leave the Fermi level within 0.5 eV of the gap. At 600 and 900 K it is still rising at one of those limits. At 300 and 600 K its coefficient is under 100 μV/K in size, so the carriers' own conduction of heat would leave a poor thermoelectric."], "on_the_method": {"known_error": "In our only tests with gaps over 1 eV in r²SCAN, on three oxides and TiCoSb, whose gaps reach 2.2 eV, it fell short of all 14 measured coefficients, typically by a third."}}, "run_times": {"this_property": ["r²SCAN+SOC single point with band energies, 2 runs (7 atoms, 72 k-points): 13 s (bands at 48 k-points) and 17 s (bands at 131 k-points) on 16 vCPUs (AMD EPYC).", "r²SCAN+SOC single point with band energies (7 atoms, 72 k-points, bands at 19 k-points): 13 s on 4 vCPUs (AMD EPYC).", "BoltzTraP2, band interpolation and Boltzmann transport (7 atoms, 11 bands, 158 irreducible k-points): 7 s on 4 vCPUs (Intel Xeon).", "BoltzTraP2, band interpolation and search for valleys (7 atoms, 11 bands, 158 irreducible k-points): 3 s on 4 vCPUs (Intel Xeon).", "Together these used 9.5 vCPU-minutes."]}}